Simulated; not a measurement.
{"formula": "Zr3AgO", "space_group": "Pm-3m", "property": "orbital make-up of the electronic states", "method": {"name": "r²SCAN, with Löwdin's projections of the states", "program": "our DFT code", "known_error": "In our tests on 61 crystals, our DFT code and VASP agreed within 0.05 eV on a centre and 1 point on a share nine times in ten, but another choice of orbitals often changes a share by 10 to 60% of itself, and typically moves a centre by 0.1 eV, or by 0.3 for an early metal's d and 0.7 for a metal's p."}, "notes": ["Our DFT code projects the states on free atoms' orbitals, made orthogonal by Löwdin's method, and our own script averages over energy, so counts and shares are approximate."], "caution": "The crystal's structure or ground state is in some doubt; see the notes after the results.", "structure": {"cell": {"a": 4.448}, "sites": [["Zr", "3c", 0, 0.5, 0.5], ["Ag", "1a", 0, 0, 0], ["O", "1b", 0.5, 0.5, 0.5]], "relaxed_in": "r²SCAN", "starting_structure": "a calculated one from the Alexandria database"}, "values": {"filled_shells": null, "shares_at_the_fermi_level_percent": null}, "ground_state": {"method": "r²SCAN", "program": "our DFT code", "energy_above_hull_meV_per_atom": 128, "magnetic_order": "ferromagnetic", "kind_of_order_is_decided_in_this_method": false}, "notes_on_the_results": {"notes": ["A run for this analysis departs from the ground state's: a moment differs by 0.29 μB. So one of the two isn't converged, or they are in different states. For that reason its figures, which follow, don't count as the crystal's values. Filled states per atom, of the shells that this analysis covers, with their centre, and in brackets their mean energies around the 10% and the 90% mark: Zr 4d, 3.0 electrons at −1.94 eV (−6.57 to −0.32); Ag 4d, 9.7 electrons at −5.07 eV (−5.26 to −4.44); O 2p, 4.8 electrons at −7.73 eV (−8.63 to −6.74). Energies are from the Fermi level, and states are counted down to −12 eV. A shell may have gaps between its marks, and a little weight in a distant band can pull either one far out.", "A run for this analysis departs from the ground state's: a moment differs by 0.29 μB. So one of the two isn't converged, or they are in different states. For that reason its figures, which follow, don't count as the crystal's values. States at the Fermi level, per eV and per atom of each element: Zr 4d 1.140, Ag 4d 0.102 and O 2p 0.058. So the states there are 90% Zr 4d, 3% Ag 4d, 2% O 2p and 6% in other orbitals. All the states, of both spins, per eV and atom: 0.759 at the Fermi level. Below it they average 0.658 over 0.3 eV and 0.738 over 1.5 eV, and above it 0.856 and 0.822. Within 1.5 eV of the Fermi level, and averaged over about 0.1 eV, that density is highest (1.18) at −1.30 eV, and stays above half of that from −1.88 to −0.78 eV, which reaches beyond those 1.5 eV. It is lowest (0.56) at −0.35 eV.", "The remaining notes are on the crystal's structure and ground state.", "The magnetic order is undecided, since the lowest states are too close to rank with confidence. DFT often gives a metal weak moments that the real one lacks, so this one's may not be real."]}, "run_times": {"this_property": ["Our DFT code, r²SCAN single point with density of states, 3 runs (5 atoms, 15×15×15 k-mesh for the density of states, spin-polarised): from 60 s to 90 s (both of those: 8×8×8 k-mesh) on 4 vCPUs (Intel Xeon), summing to 4.0 min."]}}